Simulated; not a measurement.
{"formula": "Y2TiRh4P3", "space_group": "P-4m2", "property": "plasma frequency and Fermi velocity", "method": {"name": "r²SCAN", "program": "The DFT code and BoltzTraP2 26.3.1", "known_error": "In our tests on 28 metals, its plasma frequencies missed the measured ones by 13% in the median and were mostly too high, most of all in the magnets Fe and FeSn, at 1.7 and 2.6 times the measured."}, "notes": ["BoltzTraP2 interpolated the bands from 140 irreducible k-points. The sums over the Fermi surface are at 300 K, without spin–orbit coupling. The plasma frequency is Drude's, unscreened. All electrons are taken to have one mean free path λ, which isn't calculated. Correlations that make electrons heavier are left out."], "structure": {"cell": {"a": 3.943, "c": 10.462}, "sites": [["Y", "2g", 0, 0.5, 0.2685], ["Ti", "1a", 0, 0, 0], ["Rh", "1c", 0.5, 0.5, 0.5], ["Rh", "1d", 0, 0, 0.5], ["Rh", "2g", 0, 0.5, 0.8584], ["P", "1b", 0.5, 0.5, 0], ["P", "2g", 0, 0.5, 0.6363]], "relaxed_in": "r²SCAN", "starting_structure": "a calculated one from the Alexandria database"}, "values": {"plasma_frequency_eV": 2.06, "rms_fermi_velocity_1e5_m_per_s": 2.3, "resistivity_times_mean_free_path_1e-16_ohm_m2": 28.5, "lowest_plasma_frequency_eV": 2.03, "highest_plasma_frequency_eV": 2.07, "resistivity_times_mean_free_path_along_best_axis_1e-16_ohm_m2": 27.9, "resistivity_times_mean_free_path_along_worst_axis_1e-16_ohm_m2": 29.9}, "ground_state": {"method": "r²SCAN", "program": "dft", "energy_above_hull_meV_per_atom": 59, "magnetic_order": "none"}, "notes_on_the_results": {"notes": ["The plasma frequency is 2.07 eV in the ab plane and 2.03 along c, with a root mean square of 2.06. On their own k-mesh, these sums have 0.50 states per eV and atom at the Fermi level.", "The resistivity times λ is 27.9 × 10⁻¹⁶ Ω m² in the ab plane and 29.9 along c, with a harmonic mean of 28.5."]}, "run_times": {"this_property": ["r²SCAN single point with band energies (10 atoms, 294 k-points, bands at 56 k-points): 23 s on 4 vCPUs (Intel Xeon).", "r²SCAN single point with band energies, 2 runs (10 atoms, 294 k-points): 12 s (bands at 140 k-points) and 23 s (bands at 320 k-points) on 16 vCPUs (AMD EPYC).", "BoltzTraP2, band interpolation and Boltzmann transport, 2 runs (10 atoms, 6 bands): 3 s (56 irreducible k-points) and 3 s (140 irreducible k-points) on 4 vCPUs (AMD EPYC).", "Together these used 11 vCPU-minutes."]}}